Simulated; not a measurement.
{"formula": "RbOH·H2O", "space_group": "P2_1/c", "property": "relaxed structure and formation energy", "method": {"name": "r²SCAN", "program": "dft", "known_error": "On oxides and halides in our tests, it missed measured formation enthalpies by 0.07 eV per atom and volumes by 1% on average. Its competing phases and elements may have used any of our builds. Put on one zero, their energies agreed within 0.13 meV per atom in nine of ten, but about one magnetic run in fifty ended in another state."}, "notes": ["A learned potential took the relaxation's first steps, and DFT finished it. No distortion of lower symmetry was looked for, except any that an order of spins or orbitals brings, so the crystal may be unstable against one.", "The hull is built from a list of measured and predicted phases of these elements, in the same method. Most of those were relaxed by a learned potential and then loosely by DFT, which in a few left the potential's cell as it was.", "The formation energy leaves out zero-point energy, which matters with so much hydrogen.", "A label such as O1 counts that element's sites, in the structure's order.", "The formation energy is relative to bcc Rb, O₂ molecules and H₂ molecules.", "The gap in r²SCAN is typically 20 to 30% too narrow, by our tests."], "values": {"formation_energy_eV_per_atom": -1.292, "energy_above_hull_meV_per_atom": 0, "cohesive_energy_eV_per_atom": 3.53, "band_gap_eV": 4.94, "gap_is_direct": false, "least_direct_gap_eV": 4.97, "density_g_per_cm3": 2.9, "volume_Å3_per_atom": 11.49, "magnetic_order": "none", "dimensions_of_bonding": 3, "is_polar": false, "nearest_neighbours_Å": {"O–H": 0.97, "Rb–O": 2.92}, "neighbours": {"Rb": "8 O (6 at 2.92 to 3.00 and 2 at 3.38 Å) [2 more O at 3.53 to 3.62 Å]", "O1": "2 H at 1.01 Å (107° apart) and 4 Rb (2 at 2.92 and 2 at 3.00 Å)", "O2": "1 H at 0.97 Å and 4 Rb (2 at 2.98 and 2 at 3.38 Å, the nearest two 87° apart)", "H1": "1 O at 1.01 Å, facing 1 O at 1.60 Å (O–H···O 176°)", "H2": "1 O at 1.01 Å, facing 1 O at 1.60 Å (O–H···O 176°)", "H3": "1 O at 0.97 Å, facing 1 O at 2.11 Å (O–H···O 176°)"}, "lowest_mixture_of_other_formulas": [{"formula": "RbOH·2H2O", "space_group": "P4mm", "share_of_atoms": 0.75, "formation_energy_eV_per_atom": -1.221, "structure_is_from": "our own calculations"}, {"formula": "RbOH", "space_group": "Cmc2_1", "share_of_atoms": 0.25, "formation_energy_eV_per_atom": -1.408, "structure_is_from": "the Materials Project"}], "energy_above_that_mixture_meV_per_atom": -24}, "measured": ["Measured on RbOH(H2O) (phase not stated): formation enthalpy -177.8 kcal/mol (298 K)."], "structure": {"cell": {"a": 5.976, "b": 5.989, "c": 8.203, "beta": 110.08}, "sites": [["Rb", "4e", 0.1966, 0.2504, 0.4242], ["O", "4e", 0.1746, 0.7506, 0.4184], ["O", "4e", 0.4369, 0.6387, 0.2342], ["H", "4e", 0.2817, 0.7071, 0.3512], ["H", "4e", 0.2818, 0.7065, 0.0394], ["H", "4e", 0.485, 0.0164, 0.7462]], "relaxed_in": "r²SCAN", "before_relaxation": {"source": "a guess, made by putting other elements into another crystal's structure, and relaxing or resizing it with learned potentials", "space_group": "P2_1/c", "cell": {"a": 6.056, "b": 5.975, "c": 8.238, "beta": 109.68}, "sites": [["Rb", "4e", 0.2006, 0.2485, 0.4243], ["O", "4e", 0.1692, 0.7463, 0.4185], ["O", "4e", 0.4307, 0.6445, 0.2335], ["H", "4e", 0.275, 0.7071, 0.3498], ["H", "4e", 0.2746, 0.7122, 0.0389], ["H", "4e", 0.4818, 0.0101, 0.7459]]}}, "notes_on_the_results": {"notes": ["The strongest bonds, judged by their lengths, form a three-dimensional network, which would be layers without the Rb–O bonds of 3.38 Å or more.", "Another structure of this formula, one from the Materials Project in space group Cmc2_1, lies 1 meV per atom above the crystal, which counts as a tie, and has nearly the same volume.", "The relaxed crystal is itself among the listed phases, one built by analogy with a form of KO₂H₃.", "No moments survive from a start with parallel spins.", "The band gap is indirect, from the zone-boundary point k = (0.5, 0, 0) to Γ. The least direct gap lies at Γ. Here k is in the reciprocal axes of the conventional cell."]}, "run_times": {"relaxation_and_ground_state": ["The learned potential PET-MAD, first guess at the structure, which DFT may not use (24 atoms): 19 s on 4 vCPUs (AMD EPYC).", "r²SCAN single point (24 atoms, 36 k-points, spin-polarised): 20 s on 4 vCPUs (Intel Xeon).", "r²SCAN single point (24 atoms, 160 k-points): 8 s on 16 vCPUs (AMD EPYC).", "r²SCAN relaxation (24 atoms, 36 k-points, 8 steps): 13 s on 16 vCPUs (Intel Xeon).", "r²SCAN single point with band energies (24 atoms, 36 k-points, bands at 100 k-points): 13 s on 16 vCPUs (Intel Xeon).", "r²SCAN single point with band energies (24 atoms, 36 k-points, bands at 11 k-points): 11 s on 4 vCPUs (Intel Xeon).", "Together these used 12 vCPU-minutes."]}}